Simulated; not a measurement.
{"formula": "BiCu2VO6", "space_group": "P-1", "property": "band gap", "method": {"name": "HSE06, without phonons or spin–orbit coupling, but for the values that name the coupling", "program": "dft", "known_error": "In our tests on nine magnetic oxides of copper, HSE06's gap was always wider than the measured one, by 1.4 eV on average."}, "notes": ["The least direct gap is taken within one spin.", "Excitations within a partly filled d shell can absorb light far below this gap.", "That is with the moments along c, and is only an estimate, since a magnet's band edges may be other states in the two methods.", "Coordinates of k are in the reciprocal axes of the conventional cell.", "The remaining notes are on the crystal's structure and ground state.", "r²SCAN binds monovalent Cu in oxides too weakly against divalent Cu and the metal, by about 0.1 eV for each Cu atom in our test against measurement. So it makes Cu₂O unstable against CuO and Cu, though the real one is stable.", "r²SCAN can choose the wrong magnetic order, or give one to a crystal that really has none."], "caution": "The crystal's structure or ground state is in some doubt; see the notes after the results.", "values": {"band_gap_eV": 3.38, "gap_type": "between opposite spins", "valence_top_at": "Γ", "conduction_bottom_at": "zone-boundary point k = (0.5, −0.5, 0)", "least_direct_gap_eV": 3.46, "least_direct_gap_at": "Γ", "band_gap_with_spin_orbit_eV": 3.36, "sizes_of_the_largest_moments_within_atomic_spheres_μB": {"Cu": 0.75}}, "structure": {"cell": {"a": 7.783, "b": 9.009, "c": 12.821, "alpha": 90.64, "beta": 107.66, "gamma": 115.36}, "sites": [["Bi", "2i", 0.0816, 0.0347, 0.1549], ["Bi", "2i", 0.101, 0.7105, 0.4689], ["Bi", "2i", 0.1296, 0.4102, 0.8357], ["Cu", "2i", 0.2343, 0.4668, 0.3617], ["Cu", "2i", 0.238, 0.8208, 0.0251], ["Cu", "2i", 0.2427, 0.1764, 0.7009], ["Cu", "2i", 0.354, 0.8251, 0.2961], ["Cu", "2i", 0.387, 0.5214, 0.6319], ["Cu", "2i", 0.4092, 0.1896, 0.9793], ["V", "2i", 0.2836, 0.8509, 0.7693], ["V", "2i", 0.3132, 0.154, 0.4625], ["V", "2i", 0.3278, 0.4896, 0.1239], ["O", "2i", 0.0351, 0.791, 0.7334], ["O", "2i", 0.0852, 0.3506, 0.0713], ["O", "2i", 0.1351, 0.625, 0.3127], ["O", "2i", 0.158, 0.8159, 0.1563], ["O", "2i", 0.1664, 0.4902, 0.4934], ["O", "2i", 0.1754, 0.1482, 0.5431], ["O", "2i", 0.181, 0.9865, 0.3566], ["O", "2i", 0.1819, 0.0104, 0.0014], ["O", "2i", 0.1832, 0.3625, 0.683], ["O", "2i", 0.201, 0.1895, 0.8444], ["O", "2i", 0.3227, 0.7191, 0.6983], ["O", "2i", 0.3609, 0.6715, 0.0654], ["O", "2i", 0.3773, 0.853, 0.9132], ["O", "2i", 0.3869, 0.3432, 0.4122], ["O", "2i", 0.3957, 0.0513, 0.7319], ["O", "2i", 0.4068, 0.5349, 0.2696], ["O", "2i", 0.471, 0.4119, 0.0932], ["O", "2i", 0.4724, 0.8483, 0.4544]], "relaxed_in": "r²SCAN", "starting_structure": "a calculated one from the Materials Project"}, "ground_state": {"method": "r²SCAN", "program": "dft", "energy_above_hull_meV_per_atom": 33, "band_gap_eV": 1.18, "band_gap_with_spin_orbit_eV": 1.16, "magnetic_order": "ferrimagnetic"}, "notes_on_the_results": {"notes": ["The valence top is in the spin of the positive moments, and the conduction bottom in the other.", "The gap with spin–orbit coupling is HSE06's, less the 0.02 eV that the coupling takes from the gap in r²SCAN on this structure.", "The remaining notes are on the crystal's structure and ground state.", "The crystal's relaxation moved far from the starting structure.", "The crystal's relaxation began in space group C2/m with 60 atoms in the primitive cell, and didn't keep that symmetry.", "Its opposed Cu moments are equal, as in an antiferromagnet, and it counts as ferrimagnetic only because no symmetry relates their sites."]}, "run_times": {"this_property": ["HSE06 single point with band energies (60 atoms, 8 k-points, bands at 3 k-points, spin-polarised): 1.9 min on 32 vCPUs (AMD EPYC)."]}}